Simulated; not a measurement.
{"formula": "CsNaThO3", "space_group": "P2_1/m", "property": "orbital make-up of the electronic states", "method": {"name": "r²SCAN, with Löwdin's projections of the states", "program": "our DFT code", "known_error": "In our tests on 61 crystals, our DFT code and VASP agreed within 0.05 eV on a centre and 1 point on a share nine times in ten, but another choice of orbitals often changes a share by 10 to 60% of itself, and typically moves a centre by 0.1 eV, or by 0.3 for an early metal's d and 0.7 for a metal's p."}, "notes": ["Our DFT code projects the states on free atoms' orbitals, made orthogonal by Löwdin's method, and our own script averages over energy, so counts and shares are approximate.", "A shell's centre is the mean energy of the middle 80% of its filled states, over all its element's atoms, and its marks are the means around their 10% and 90% points. Its count includes its share of the bonds, so a formally empty shell has one too.", "What a shell has below the lowest energy that is counted, as in the 2s bands of N, O and F, is left out, so its count can be short.", "Energies are from the valence-band top, and states are counted down to −12 eV, or −17 for Cs 5p. A shell may have gaps between its marks, so its centre is a mean and needn't be a level. Weight in a distant band can pull a mark far out, and the centre too.", "The shares of the highest filled and the lowest empty state are means over any states that are degenerate with them. Those within 0.3 eV can differ, since a flatter band nearby can outweigh that state.", "In reality the 5f states of Th are much changed by spin–orbit coupling and by correlation, which are left out, so their figures are only a rough guide.", "The empty d shell of Cs isn't projected on, so the other atoms' shares take in part of that weight.", "The d shell of Th is wide enough to take in part of the neighbours' states, so its weight in the filled states can be too high.", "The f shell of Th is empty in the free atom, so its count is mixed in from other states, and its weight in the filled states depends much on the projection.", "These states are calculated without spin–orbit coupling, which would split Cs 5p, Th 5f and Th 6d.", "The remaining notes are on the crystal's structure and ground state.", "The gap in r²SCAN is typically 20 to 30% too narrow, by our tests.", "With spin–orbit coupling a gap in r²SCAN is usually too narrow, so it needn't be nearer the real one than the gap without."], "caution": "Some of these results are doubtful; see the notes after them.", "structure": {"cell": {"a": 7.368, "b": 3.763, "c": 9.802, "beta": 108.21}, "sites": [["Cs", "2e", 0.1348, 0.25, 0.1943], ["Na", "2e", 0.8462, 0.25, 0.4514], ["Th", "2e", 0.373, 0.25, 0.8299], ["O", "2e", 0.0819, 0.25, 0.6706], ["O", "2e", 0.5517, 0.25, 0.2766], ["O", "2e", 0.6724, 0.25, 0.0236]], "relaxed_in": "r²SCAN", "starting_structure": "a calculated one from the Alexandria database"}, "values": {"filled_shells": {"Cs 5p": {"electrons_per_atom": 5.9, "centre_eV": -7.67, "lower_mark_eV": -8.3, "upper_mark_eV": -7.2}, "Th 6d": {"electrons_per_atom": 1.5, "centre_eV": -1.93, "lower_mark_eV": -2.8, "upper_mark_eV": -0.7}, "Th 5f": {"electrons_per_atom": 0.7, "centre_eV": -0.91, "lower_mark_eV": -2.0, "upper_mark_eV": -0.3}, "O 2p": {"electrons_per_atom": 4.9, "centre_eV": -1.14, "lower_mark_eV": -2.4, "upper_mark_eV": -0.3}}, "shares_within_0.3_eV_of_the_valence_band_top_percent": {"O 2p": 85, "Th 5f": 5, "Th 6d": 1, "the rest": 9}, "shares_within_0.3_eV_of_the_conduction_band_bottom_percent": {"O 2p": 7, "Th 6d": 4, "Th 5f": 2, "the rest": 88}, "shares_of_the_highest_filled_state_percent": {"O 2p": 85, "Th 5f": 1, "Th 6d": 1, "the rest": 12}, "shares_of_the_lowest_empty_state_percent": {"O 2p": 5, "Th 6d": 3, "Th 5f": 1, "the rest": 91}}, "ground_state": {"method": "r²SCAN", "program": "our DFT code", "energy_above_hull_meV_per_atom": 64, "magnetic_order": "none"}, "notes_on_the_results": {"notes": ["The highest energy at which Cs 5p holds most of the states is −6.97 eV, and the next band begins 4.25 eV above that.", "The rest of the states lies in shells that aren't named, such as most elements' outer s, or in no orbital, as between the atoms. At the conduction-band bottom it is so large that the named shells are a poor description. Most metals' empty p shells aren't projected on, so their neighbours' counts and shares take in part of that weight."]}, "run_times": {"this_property": ["Our DFT code, r²SCAN single point with density of states (12 atoms, 84 k-points, 720-point k-mesh for the density of states): 12 s on 16 vCPUs (AMD EPYC)."]}}